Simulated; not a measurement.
{"formula": "Ni5CuSi3", "space_group": "P6_3/mcm", "property": "optical response and colour of a metal", "method": {"name": "r²SCAN", "program": "dft", "known_error": "In our tests on 21 metals, its reflectance near 633 nm missed the measured one by 4 percentage points in the median, but by 19 to 28 in copper, TiN and AuAl₂, and in an earlier test by 38 in VN."}, "notes": ["The spectrum is that of independent particles, without local fields or spin–orbit coupling. The free electrons' damping isn't calculated, but taken as 0.1 eV. The transitions between bands are smeared by 0.1 eV, and their lifetimes, which would smooth peaks and dips, are left out.", "A reflectance is a flat surface's at normal incidence, and the colour is that of its mirror reflection in daylight. They and ε are means over polarisations. The film is free-standing and has that mean ε, and the sunlight is AM1.5G. The sphere is far smaller than the wavelength, and a value for a range is a mean over photon energy.", "The lowest plasmon is taken as the first energy at which ε₁ rises through zero with an ε₂ under 2, or under 5 if that zero is sharp. The strongest peak of energy loss can lie far higher. Over 8 eV ε₁ often grazes zero, so the plasmon can be many eV wide, and another zero could have counted. Its energy hasn't been tested against measurement."], "structure": {"cell": {"a": 6.753, "c": 4.927}, "sites": [["Ni", "4d", "1/3", "2/3", 0], ["Ni", "6g", 0.3159, 0, 0.25], ["Cu", "2b", 0, 0, 0], ["Si", "6g", 0.6455, 0, 0.25]], "relaxed_in": "r²SCAN", "starting_structure": "a calculated one from the Alexandria database"}, "values": {"unscreened_plasma_energy_of_free_electrons_eV": 4.93, "least_unscreened_plasma_energy_over_polarisations_eV": 4.69, "polarisation_of_plasmon_and_onset": "none, as they are those of the mean ε", "lowest_plasmon_eV": 19.36, "interband_onset_eV": null, "reflectance_percent": {"450 nm": 40, "550 nm": 44, "633 nm": 47, "650 nm": 49}, "permittivity_at_633_nm": {"ε1": -0.58, "ε2": 12}, "interband_ε2": {"0.5 eV": 56, "0.75 eV": 22, "1 eV": 16, "1.25 eV": 12, "1.5 eV": 14, "2 eV": 12, "3 eV": 10, "5 eV": 8.9}, "plasmonic_quality_−ε1/ε2_at_633_nm": 0.05, "colour_CIELAB": {"L*": 72, "a*": 0, "b*": 4, "C*": 4}, "sunlight_absorbed_by_an_opaque_piece_percent": 43, "daylight_through_a_10_nm_film_percent": 35, "width_of_hyperbolic_range_eV": 0.0, "absorption_of_a_small_sphere_in_water_um2_per_um3": {"400 to 700 nm": 20, "700 to 1350 nm": 7.6}, "mean_interband_ε2_from_800_to_2500_nm": 20}, "ground_state": {"method": "r²SCAN", "program": "dft", "energy_above_hull_meV_per_atom": 37, "magnetic_order": "none"}, "notes_on_the_results": {"notes": ["The free electrons' plasma energy is 4.93 eV (5.0 across c and 4.7 along c). The mean ε₁ first rises through zero at 2.01 eV, but with an ε₂ of 12 that is too damped to count as a plasmon. The lowest zero that is sharp, or has little loss, is the plasmon at 19.36 eV.", "Up to 8 eV, the mean ε₂ of the transitions between bands has a local peak of 11 at 6.1 eV. It is already over 1 at 0.3 eV, the lowest energy that is looked at, so no onset is given. A clear window, in which it stays under 1 just above the plasmon, is looked for only where the plasmon lies under 5 eV.", "At 633 nm, by axis, ε is −1.8 + 10i across c and 1.8 + 15i along c.", "The absorption of a small sphere of it in water has no strong, clear peak between 0.5 and 5 eV. The sphere's plasmon needs ε₁ near −3.5 and a small ε₂.", "From 1.19 eV to 2.13 eV, ε₁ is negative for one polarisation and positive for another, and that is the widest of several such stretches. But to count as hyperbolic it has to be larger in size than ε₂ in both, and no such range is 0.05 eV wide. Within that stretch it comes nearest at 1.48 eV, where ε is −8.6 + 12i across c and 6.5 + 18i along c."]}, "run_times": {"this_property": ["r²SCAN single point with independent-particle optics (18 atoms, 441 k-points, 238 bands, k·p interpolation between the k-points): 2.5 min on 4 vCPUs (AMD EPYC)."]}}